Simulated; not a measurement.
{"material": "amorphous SiO₂/largely crystalline HfO₂ with an oxide layer of 75% Te and 25% Zr", "family": "dipole layers between amorphous silica and largely crystalline hafnia", "design": {"dopant": "Te", "codopant": "Zr", "share": 25}, "added_cations_1e14_per_cm2": {"Te": 5.44, "Zr": 1.81}, "method": "Learned potentials made this structure. NEP89 quenched the two films, and PET-MAD relaxed them, and then, with every mass set to 25 u, melted the middle of the stack at 5000 K, held it at 3200 K for 4.5 ps, cooled it to 1400 K in 9 ps and then to 100 K, and relaxed it. r²SCAN at 500 eV (PAW, Γ point, dipole correction) then relaxed it for up to 12 steps, towards 0.12 eV/Å. Atoms tagged 0 stayed where the potentials put them, and those tagged 2 moved as one body. The undoped stacks' and crystalline oxides' values were calculated beforehand in the DFT code, with the same PAW files. A threshold shift is the vacuum step of a blank, which is the same stack with a layer of HfO₂, less this stack's.", "check_against_measurements": "This method missed its check: for six elements, differences between mean shifts were 0.32 V off, where 0.25 was allowed and predicting no change gives 0.44. That supports a large change's direction, and not its size. The other quantities are unchecked. No measured shift was compared for Te. No measured shift was compared for Zr.", "limits": "There is no silicon channel, gate metal or fixed charge, and the layer was put at the interface by hand. The potentials have no explicit long-range electrostatics. PET-MAD's energies favour large dipoles more than r²SCAN's do, so it probably exaggerates differences between layers. The slab's free faces can set its gap. The melt's height is fixed by an assumed volume for each oxide, which the added thickness mostly repeats.", "note": "This is one small glass. Its step scatters from glass to glass by 0.6 to 1.2 V, depending on the layer, so only the mean of many is a prediction. A state's shares are as the DFT code divides it among the atoms, and another division would give other shares.", "zero_of_the_shifts": "The blank only adds HfO₂ to HfO₂, which should shift nothing, yet its vacuum step lies 0.26 ± 0.05 V from that of the stack with no layer, for an unknown cause. So the zero of these shifts is unsure by about that much, and those from the blank were mostly more negative than the measured ones.", "threshold_shift_of_all_cells_V": {"mean": -0.697, "standard_error": 0.067, "cells": 126, "mean_from_the_stack_with_no_layer": -0.439}, "r2SCAN": {"vacuum_step_hafnia_less_silica_eV": -0.769, "slab_gap_eV": 3.383, "highest_filled_state_shares": {"Si": 0.0, "O": 0.74, "Hf": 0.04, "Te": 0.21, "Zr": 0.0}, "lowest_empty_state_shares": {"Si": 0.02, "O": 0.46, "Hf": 0.1, "Te": 0.38, "Zr": 0.04}, "threshold_shift_V": -1.063, "largest_force_left_eV_per_angstrom": 0.199, "dopants": {"Te": {"effective_coordination_number": 3.33, "oxygen_bond_angstrom": 1.937, "share_of_its_oxygens_on_Si": 0.2, "share_of_its_oxygens_on_Hf": 0.55}, "Zr": {"effective_coordination_number": 5.31, "oxygen_bond_angstrom": 2.1, "share_of_its_oxygens_on_Si": 0.36, "share_of_its_oxygens_on_Hf": 0.27}}, "Si_O_Si_bridges": 42, "oxygens_on_one_Si": 12, "O_O_bonds": 0}, "structure_from_the_learned_potentials": {"cell_angstrom": [10.5, 10.5, 30.0], "elements": "Si O O O O Si O Si O O O O O O O O Si O O O O Si Si O Si Si Si Si O O O O O O O O O Si O O O Si Si O O O Si O Si Si Si Si O O Si O O O O O O O Si Si O O Si Si O Si O O Hf O O O Hf O O Hf O Hf Hf Hf O O O Hf Hf Hf O O O O O O O O O O O Hf O Hf Hf O O O Hf Hf O Hf O Hf O O O O O Hf Hf O O O O O Hf O O O O Hf Hf O Hf O O O O O O O Hf Hf Te O O Te Te O Zr O O Te O O O O O Te O O Zr O O O O Te", "tags": "111110011001101000000000011101110111111111001001100110110110101100000001212111111121211212121212122122221121111111212222212221112212211122221222111111111111111111111111", "positions_angstrom": [[1.265, 9.404, 11.488], [1.937, 5.323, 12.324], [4.212, 8.348, 12.733], [1.674, 7.847, 11.239], [4.168, 10.355, 10.663], [8.188, 0.898, 6.931], [1.486, 5.811, 5.282], [3.93, 9.839, 12.223], [10.105, 6.226, 11.536], [5.612, 6.841, 7.279], [10.018, 4.666, 8.542], [8.409, 3.448, 10.238], [8.663, 5.861, 16.598], [2.063, 1.444, 7.902], [8.81, 9.23, 10.372], [3.98, 1.221, 5.954], [5.26, 0.381, 6.524], [0.76, 6.857, 7.598], [5.217, 0.581, 8.125], [10.128, 4.132, 6.035], [8.543, 2.496, 7.258], [6.962, 6.324, 8.077], [1.515, 7.2, 6.191], [6.756, 0.891, 6.119], [4.861, 9.972, 9.233], [1.19, 6.318, 11.261], [9.742, 2.616, 10.736], [7.981, 1.288, 12.81], [9.312, 0.175, 5.957], [2.306, 2.872, 13.457], [7.648, 5.247, 11.93], [6.644, 1.812, 12.129], [3.102, 7.544, 6.405], [10.386, 9.397, 12.32], [4.584, 0.395, 13.327], [2.33, 10.109, 12.454], [6.269, 9.398, 9.809], [0.503, 1.568, 17.364], [1.349, 10.239, 10.103], [10.489, 1.831, 9.495], [6.759, 5.528, 9.454], [8.629, 1.703, 15.842], [1.259, 4.335, 5.996], [4.125, 8.691, 8.54], [1.59, 5.69, 9.842], [7.865, 5.227, 7.212], [2.407, 1.551, 6.272], [8.258, 7.744, 12.461], [8.788, 6.229, 12.489], [0.943, 5.465, 8.419], [9.067, 4.085, 7.291], [7.726, 9.161, 9.197], [8.219, 1.913, 14.279], [0.387, 9.993, 7.821], [8.836, 9.15, 11.972], [7.917, 10.171, 12.823], [1.448, 0.438, 5.576], [9.212, 1.527, 11.796], [10.185, 2.014, 18.693], [7.754, 7.709, 8.51], [0.262, 3.483, 11.707], [8.077, 10.421, 8.276], [7.159, 4.464, 10.605], [1.222, 3.961, 12.942], [0.643, 8.482, 5.639], [5.111, 9.277, 6.2], [0.287, 9.986, 6.198], [4.492, 8.036, 7.083], [2.027, 2.975, 5.538], [0.948, 0.635, 8.823], [1.867, 4.512, 7.499], [0.754, 4.42, 14.477], [8.489, 9.672, 23.179], [8.753, 7.859, 19.086], [4.608, 9.665, 24.665], [8.54, 2.746, 20.941], [2.114, 2.878, 19.557], [1.169, 7.667, 19.43], [3.001, 1.05, 19.031], [5.113, 8.302, 17.245], [6.796, 7.158, 14.753], [7.347, 9.404, 19.357], [0.654, 0.911, 24.276], [4.564, 1.029, 17.777], [7.374, 0.923, 22.896], [3.465, 4.42, 18.835], [0.604, 9.998, 20.203], [5.906, 0.918, 24.29], [7.61, 6.146, 18.493], [3.246, 6.156, 23.185], [7.239, 8.517, 17.092], [1.799, 9.658, 24.704], [0.961, 0.044, 17.538], [4.608, 6.16, 24.667], [3.518, 6.031, 21.018], [1.801, 6.156, 24.704], [3.712, 1.67, 15.851], [7.054, 6.172, 24.718], [1.804, 2.657, 24.703], [3.399, 9.744, 17.173], [4.658, 4.416, 22.702], [0.656, 7.909, 24.281], [4.654, 0.913, 22.704], [0.656, 4.409, 24.28], [4.655, 4.47, 20.495], [6.162, 9.378, 20.971], [4.611, 2.668, 24.659], [1.109, 4.781, 19.724], [2.226, 6.094, 18.645], [10.063, 8.049, 20.576], [10.253, 1.933, 15.961], [9.777, 0.992, 20.513], [6.472, 4.747, 19.671], [9.896, 4.32, 20.598], [9.901, 0.923, 22.692], [1.719, 2.729, 17.341], [9.906, 7.917, 22.697], [4.659, 7.908, 22.707], [9.859, 9.672, 24.65], [5.905, 4.418, 24.292], [8.492, 6.172, 23.185], [9.167, 6.189, 21.051], [7.376, 7.92, 22.899], [7.054, 2.67, 24.712], [7.051, 9.67, 24.709], [8.756, 9.624, 21.035], [7.575, 2.8, 18.864], [3.285, 9.395, 20.823], [2.128, 0.908, 22.888], [9.86, 6.166, 24.658], [9.662, 8.194, 15.569], [8.49, 2.673, 23.181], [3.244, 9.659, 23.186], [8.427, 0.171, 16.313], [2.16, 9.556, 18.907], [8.82, 4.501, 18.895], [9.903, 4.42, 22.696], [2.132, 7.907, 22.895], [7.376, 4.425, 22.901], [2.128, 4.408, 22.89], [0.674, 2.538, 20.914], [9.862, 2.668, 24.652], [5.907, 7.916, 24.294], [3.244, 2.66, 23.182], [3.677, 10.321, 15.114], [1.723, 7.184, 14.389], [5.708, 3.81, 10.855], [7.94, 8.985, 15.386], [4.745, 8.126, 20.658], [3.366, 5.102, 15.454], [2.448, 3.442, 15.445], [8.01, 0.823, 19.275], [9.115, 5.797, 13.998], [3.548, 6.697, 14.105], [5.198, 3.689, 13.746], [6.13, 5.917, 17.042], [5.54, 9.971, 18.501], [3.495, 2.903, 21.001], [4.117, 7.797, 15.528], [4.935, 2.69, 12.262], [3.541, 7.699, 18.504], [1.167, 5.931, 17.022], [0.096, 6.391, 15.41], [7.833, 2.68, 16.853], [5.402, 10.164, 15.898], [6.189, 7.558, 19.015], [5.642, 2.391, 18.683], [7.161, 5.468, 15.431]]}, "structure_after_r2SCAN": {"cell_angstrom": [10.5, 10.5, 30.0], "elements": "Si O O O O Si O Si O O O O O O O O Si O O O O Si Si O Si Si Si Si O O O O O O O O O Si O O O Si Si O O O Si O Si Si Si Si O O Si O O O O O O O Si Si O O Si Si O Si O O Hf O O O Hf O O Hf O Hf Hf Hf O O O Hf Hf Hf O O O O O O O O O O O Hf O Hf Hf O O O Hf Hf O Hf O Hf O O O O O Hf Hf O O O O O Hf O O O O Hf Hf O Hf O O O O O O O Hf Hf Te O O Te Te O Zr O O Te O O O O O Te O O Zr O O O O Te", "tags": "111110011001101000000000011101110111111111001001100110110110101100000001212111111121211212121212122122221121111111212222212221112212211122221222111111111111111111111111", "positions_angstrom": [[1.328, 9.425, 11.486], [2.005, 5.323, 12.253], [4.401, 8.527, 12.876], [1.797, 7.882, 11.242], [4.17, 10.382, 10.637], [8.188, 0.898, 6.931], [1.486, 5.811, 5.282], [3.979, 9.903, 12.208], [10.198, 6.313, 11.34], [5.612, 6.841, 7.279], [10.018, 4.666, 8.542], [8.391, 3.407, 10.233], [9.117, 5.691, 16.468], [2.063, 1.444, 7.902], [8.845, 9.192, 10.336], [3.98, 1.221, 5.954], [5.26, 0.381, 6.524], [0.76, 6.857, 7.598], [5.217, 0.581, 8.125], [10.128, 4.132, 6.035], [8.543, 2.496, 7.258], [6.962, 6.324, 8.077], [1.515, 7.2, 6.191], [6.756, 0.891, 6.119], [4.861, 9.972, 9.233], [1.303, 6.35, 11.205], [9.744, 2.613, 10.752], [8.039, 1.244, 12.872], [9.312, 0.175, 5.957], [2.442, 2.763, 13.104], [7.813, 5.275, 11.911], [6.765, 2.028, 12.317], [3.102, 7.544, 6.405], [10.428, 9.449, 12.285], [4.674, 0.563, 13.185], [2.386, 10.136, 12.456], [6.274, 9.404, 9.807], [0.985, 1.403, 17.138], [1.398, 10.247, 10.09], [10.475, 1.81, 9.504], [6.78, 5.518, 9.455], [8.74, 1.387, 15.961], [1.259, 4.335, 5.996], [4.125, 8.691, 8.54], [1.7, 5.726, 9.78], [7.865, 5.227, 7.212], [2.407, 1.551, 6.272], [8.416, 7.726, 12.498], [8.997, 6.223, 12.433], [0.943, 5.465, 8.419], [9.067, 4.085, 7.291], [7.731, 9.158, 9.192], [8.32, 1.636, 14.406], [0.387, 9.993, 7.821], [8.886, 9.143, 11.931], [7.865, 10.147, 12.685], [1.448, 0.438, 5.576], [9.261, 1.552, 11.865], [11.032, 1.901, 18.642], [7.754, 7.709, 8.51], [0.266, 3.533, 11.659], [8.077, 10.421, 8.276], [7.212, 4.496, 10.64], [1.34, 3.924, 12.842], [0.643, 8.482, 5.639], [5.111, 9.277, 6.2], [0.287, 9.986, 6.198], [4.492, 8.036, 7.083], [2.027, 2.975, 5.538], [0.948, 0.635, 8.823], [1.867, 4.512, 7.499], [1.121, 4.274, 14.448], [8.774, 9.66, 23.051], [9.111, 7.894, 18.929], [4.893, 9.654, 24.537], [8.83, 2.739, 20.828], [2.326, 2.852, 19.431], [1.542, 7.641, 19.413], [3.296, 1.024, 18.974], [5.481, 8.38, 17.116], [7.042, 6.726, 14.638], [7.766, 9.468, 19.191], [0.939, 0.899, 24.148], [4.907, 1.181, 17.85], [7.659, 0.912, 22.768], [3.738, 4.294, 18.692], [0.978, 9.965, 20.11], [6.19, 0.906, 24.161], [7.933, 6.113, 18.362], [3.531, 6.145, 23.057], [7.563, 8.076, 16.83], [2.084, 9.647, 24.575], [1.382, -0.149, 17.318], [4.893, 6.148, 24.538], [3.758, 5.943, 20.789], [2.085, 6.144, 24.576], [4.479, 1.603, 15.819], [7.338, 6.16, 24.589], [2.088, 2.645, 24.574], [3.943, 9.873, 17.123], [4.943, 4.404, 22.573], [0.941, 7.897, 24.152], [4.939, 0.902, 22.576], [0.94, 4.397, 24.151], [4.948, 4.336, 20.356], [6.471, 9.4, 20.71], [4.896, 2.656, 24.53], [1.353, 4.749, 19.521], [2.634, 6.082, 18.652], [10.383, 8.045, 20.454], [10.323, 1.731, 16.057], [10.203, 0.998, 20.414], [6.782, 4.886, 19.678], [10.186, 4.335, 20.489], [10.186, 0.911, 22.564], [2.197, 2.477, 16.815], [10.19, 7.905, 22.568], [4.943, 7.896, 22.579], [10.143, 9.66, 24.522], [6.19, 4.407, 24.163], [8.776, 6.16, 23.057], [9.443, 6.196, 20.891], [7.661, 7.908, 22.771], [7.339, 2.658, 24.583], [7.336, 9.658, 24.58], [9.09, 9.633, 20.904], [7.787, 2.818, 18.923], [3.715, 9.302, 20.677], [2.412, 0.897, 22.76], [10.144, 6.155, 24.53], [10.065, 8.043, 15.462], [8.774, 2.661, 23.052], [3.529, 9.648, 23.058], [8.617, -0.186, 16.349], [2.518, 9.5, 18.812], [9.088, 4.394, 18.769], [10.188, 4.408, 22.567], [2.417, 7.895, 22.767], [7.661, 4.414, 22.772], [2.413, 4.396, 22.762], [0.935, 2.616, 20.905], [10.147, 2.656, 24.524], [6.192, 7.904, 24.166], [3.529, 2.648, 23.053], [4.125, 10.3, 15.071], [2.041, 7.119, 14.317], [5.745, 3.946, 11.021], [8.328, 8.704, 15.228], [5.157, 8.029, 20.527], [3.624, 5.075, 15.382], [3.097, 3.275, 15.029], [8.543, 0.88, 19.132], [9.525, 5.7, 13.846], [3.85, 6.644, 14.138], [4.888, 3.469, 13.741], [6.651, 5.328, 17.0], [6.17, 10.19, 18.123], [3.663, 2.871, 20.92], [4.331, 7.601, 15.66], [4.95, 2.576, 12.132], [3.926, 7.77, 18.456], [1.563, 6.05, 17.029], [0.504, 6.22, 15.385], [7.855, 2.332, 16.941], [5.857, 9.747, 15.438], [6.52, 7.628, 18.807], [5.826, 2.482, 19.086], [7.637, 5.135, 15.348]]}, "run_times": ["melt and quench of 2 cells with the learned potential PET-MAD, 64 runs (168 atoms): 2,189 to 7,628 s each on 4 vCPUs (AMD EPYC, Intel Xeon).", "r²SCAN relaxation, 128 runs (168 atoms): 124 to 956 s each on 16 vCPUs (AMD EPYC, Intel Xeon).", "HSE06 single point, 3 runs (168 atoms): 392 to 545 s each on 16 vCPUs (AMD EPYC)."]}